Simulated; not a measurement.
{"formula": "LiScSi2O6", "space_group": "P2_1/c", "property": "band gap under pressure", "method": {"name": "r²SCAN, from cells of slightly less and more volume with the shape and atoms relaxed, at 0 K", "program": "dft", "known_error": "In our tests of r²SCAN on nine mostly stiff crystals without moments, the gap's dE/d ln V was on average 1.0 eV from the measured one and its dE/dP 7 meV per GPa, though a soft crystal's error per GPa can be many times that."}, "notes": ["The remaining notes are on the crystal's structure and ground state.", "The gap in r²SCAN is typically 20 to 30% too narrow, by our tests."], "caution": "Some of these results are doubtful; see the notes after them.", "values": {"gap_slope_with_pressure_meV_per_GPa": null, "gap_slope_with_log_volume_eV": null, "least_direct_gap_slope_with_log_volume_eV": null, "hydrostatic_bulk_modulus_GPa": null}, "structure": {"cell": {"a": 9.377, "b": 8.979, "c": 5.347, "beta": 101.96}, "sites": [["Li", "4e", 0.2482, 0.0027, 0.0085], ["Sc", "4e", 0.2505, 0.1434, 0.5099], ["Si", "4e", 0.05, 0.6635, 0.7626], ["Si", "4e", 0.4501, 0.6638, 0.2189], ["O", "4e", 0.1071, 0.744, 0.5276], ["O", "4e", 0.1199, 0.5, 0.7844], ["O", "4e", 0.1283, 0.1673, 0.796], ["O", "4e", 0.3712, 0.1649, 0.2211], ["O", "4e", 0.3749, 0.505, 0.2382], ["O", "4e", 0.398, 0.7264, 0.9267]], "relaxed_in": "r²SCAN", "starting_structure": "a calculated one from the Materials Project"}, "ground_state": {"method": "r²SCAN", "program": "dft", "energy_above_hull_meV_per_atom": 0, "band_gap_eV": 5.62, "magnetic_order": "none"}, "notes_on_the_results": {"notes": ["Under pressure the structure rearranges, with atoms moving by up to 0.21 Å, so the numbers that follow may be far off, and don't count as results. With 2% less and more volume (steps of 0.02 in ln V), and the shape and atoms relaxed, the pressure changes by +1.84 and −1.85 GPa, which is a bulk modulus of 92.2 GPa. Each 1% of volume changes a by 0.28%, b by 0.31% and c by 0.37%, and the angles too. The r²SCAN gap changes by +37 meV when squeezed and by −44 meV when stretched, so dE/d ln V is −2.03 eV and dE/dP is 22.0 meV per GPa. The least direct gap changes by +48 meV when squeezed and by −49 meV when stretched, so its dE/d ln V is −2.41 eV and its dE/dP is 26.1 meV per GPa.", "Its elastic constants didn't settle whether the structure is mechanically stable, and these results are for it with its symmetry kept."]}, "run_times": {"this_property": ["r²SCAN relaxation in a fixed cell, 9 runs (40 atoms, 96 k-points): from 18 s (1 step) to 2.0 min (7 steps) on 16 vCPUs, summing to 10 min.", "r²SCAN single point with band energies, 3 runs (40 atoms, 24 k-points, bands at 57 k-points): 13 to 17 s each on 16 vCPUs (AMD EPYC), summing to 47 s.", "Together these used 3.0 vCPU-hours."]}}